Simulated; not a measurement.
{"material": "amorphous SiO₂/largely crystalline HfO₂ with an oxide layer of 75% Ba and 25% Rb", "family": "dipole layers between amorphous silica and largely crystalline hafnia", "design": {"dopant": "Ba", "codopant": "Rb", "share": 25}, "added_cations_1e14_per_cm2": {"Ba": 5.44, "Rb": 1.81}, "method": "Learned potentials made this structure. NEP89 quenched the two films, and PET-MAD relaxed them, and then, with every mass set to 25 u, melted the middle of the stack at 5000 K, held it at 3200 K for 4.5 ps, cooled it to 1400 K in 9 ps and then to 100 K, and relaxed it. r²SCAN at 500 eV (PAW, Γ point, dipole correction) then relaxed it for up to 12 steps, towards 0.12 eV/Å. Atoms tagged 0 stayed where the potentials put them, and those tagged 2 moved as one body. The undoped stacks' and crystalline oxides' values were calculated beforehand in the DFT code, with the same PAW files. A threshold shift is the vacuum step of a blank, which is the same stack with a layer of HfO₂, less this stack's.", "check_against_measurements": "This method missed its check: for six elements, differences between mean shifts were 0.32 V off, where 0.25 was allowed and predicting no change gives 0.44. That supports a large change's direction, and not its size. The other quantities are unchecked. No measured shift was compared for Ba. No measured shift was compared for Rb.", "limits": "There is no silicon channel, gate metal or fixed charge, and the layer was put at the interface by hand. The potentials have no explicit long-range electrostatics. PET-MAD's energies favour large dipoles more than r²SCAN's do, so it probably exaggerates differences between layers. The slab's free faces can set its gap. The melt's height is fixed by an assumed volume for each oxide, which the added thickness mostly repeats.", "note": "This is one small glass. Its step scatters from glass to glass by 0.6 to 1.2 V, depending on the layer, so only the mean of many is a prediction. A state's shares are as the DFT code divides it among the atoms, and another division would give other shares.", "zero_of_the_shifts": "The blank only adds HfO₂ to HfO₂, which should shift nothing, yet its vacuum step lies 0.26 ± 0.05 V from that of the stack with no layer, for an unknown cause. So the zero of these shifts is unsure by about that much, and those from the blank were mostly more negative than the measured ones.", "threshold_shift_of_all_cells_V": {"mean": -1.419, "standard_error": 0.091, "cells": 123, "mean_from_the_stack_with_no_layer": -1.155}, "r2SCAN": {"vacuum_step_hafnia_less_silica_eV": -0.853, "slab_gap_eV": 3.994, "highest_filled_state_shares": {"O": 0.94, "Si": 0.0, "Hf": 0.05, "Ba": 0.01, "Rb": 0.0}, "lowest_empty_state_shares": {"O": 0.41, "Si": 0.0, "Hf": 0.59, "Ba": 0.0, "Rb": 0.0}, "threshold_shift_V": 0.119, "largest_force_left_eV_per_angstrom": 2.832, "dopants": {"Ba": {"effective_coordination_number": 5.97, "oxygen_bond_angstrom": 2.685, "share_of_its_oxygens_on_Si": 0.52, "share_of_its_oxygens_on_Hf": 0.52}, "Rb": {"effective_coordination_number": 4.9, "oxygen_bond_angstrom": 2.918, "share_of_its_oxygens_on_Si": 0.3, "share_of_its_oxygens_on_Hf": 0.8}}, "Si_O_Si_bridges": 44, "oxygens_on_one_Si": 8, "O_O_bonds": 0}, "structure_from_the_learned_potentials": {"cell_angstrom": [10.5, 10.5, 30.0], "elements": "O O Si O O O O O O O Si O O O Si Si O O Si Si O O Si Si O O Si O Si Si O Si Si Si Si Si O Si Si O Si O Si O O O O O Si O O O O O O Si O O O O O O O Si O O Si O O O O O O Hf Hf Hf O O O Hf O O O O O Hf O O O Hf Hf Hf O O O Hf O O O O O Hf O O O O O O O Hf O O O O Hf O Hf O O Hf Hf O O O Hf O O O O O Hf O Hf Hf Hf Hf O Hf O O O Hf O Hf Ba Rb O O O Ba Ba Ba O Rb O Ba Ba O O", "tags": "101000101101001011110110100000111000111111111010111100001000001000010111221122212111221111121222212112122121221211111212211122222221111211122221111111111111111", "positions_angstrom": [[8.375, 8.709, 10.299], [10.096, 2.97, 6.353], [1.017, 9.828, 11.694], [10.276, 7.886, 8.476], [8.275, 9.634, 7.833], [0.673, 5.413, 7.595], [8.166, 4.802, 10.713], [6.567, 9.819, 5.688], [1.202, 6.356, 10.056], [0.719, 0.704, 12.578], [7.968, 6.648, 6.702], [6.146, 9.481, 14.395], [10.433, 0.871, 7.898], [6.603, 4.826, 8.694], [6.262, 8.167, 13.517], [10.237, 1.318, 6.343], [1.785, 5.142, 12.405], [8.054, 2.588, 12.926], [7.762, 1.579, 11.745], [2.311, 5.561, 10.933], [8.426, 7.992, 5.846], [3.678, 2.308, 11.378], [5.17, 2.776, 11.913], [3.906, 7.888, 8.252], [3.638, 6.397, 11.306], [9.047, 0.356, 5.719], [1.273, 0.52, 8.729], [5.052, 3.951, 6.873], [8.095, 9.594, 6.22], [8.754, 8.41, 8.785], [5.694, 4.112, 11.148], [4.801, 7.453, 10.981], [3.102, 2.737, 9.914], [2.573, 0.771, 6.189], [4.541, 2.48, 7.323], [5.128, 10.182, 6.353], [2.377, 9.204, 12.146], [0.764, 1.422, 14.051], [8.644, 9.035, 11.854], [5.898, 6.787, 14.248], [6.63, 5.1, 10.264], [5.234, 8.397, 12.215], [0.524, 4.219, 12.906], [2.725, 4.297, 10.0], [10.117, 4.958, 13.984], [2.347, 10.496, 7.624], [6.127, 1.503, 11.52], [4.578, 6.407, 8.103], [9.22, 3.578, 10.328], [10.37, 3.757, 11.453], [6.16, 6.588, 10.661], [8.503, 2.12, 10.406], [7.896, 7.128, 8.271], [5.435, 1.147, 7.035], [3.135, 2.264, 6.527], [9.962, 4.317, 7.315], [8.168, 0.055, 12.143], [4.354, 2.448, 8.93], [2.32, 7.533, 8.013], [6.473, 6.124, 6.345], [8.878, 5.3, 6.592], [1.109, 0.936, 5.508], [4.295, 8.377, 9.748], [0.96, 6.769, 8.489], [9.624, 3.639, 8.762], [4.681, 8.892, 7.238], [5.628, 5.337, 7.496], [1.836, 1.902, 9.403], [3.78, 10.468, 5.429], [10.224, 8.877, 12.106], [1.224, 2.965, 13.7], [0.932, 10.111, 10.041], [5.732, 5.634, 22.56], [6.987, 2.132, 24.142], [6.89, 3.885, 17.727], [6.055, 2.28, 20.56], [8.455, 5.636, 22.747], [5.733, 2.133, 22.56], [5.695, 0.383, 24.516], [3.206, 10.008, 19.625], [5.693, 7.389, 24.516], [4.566, 0.5, 20.908], [3.21, 1.468, 18.847], [7.173, 3.876, 20.099], [0.44, 3.885, 24.508], [9.571, 7.384, 23.035], [2.335, 9.907, 17.72], [0.245, 5.693, 19.134], [4.97, 9.462, 18.634], [5.829, 0.514, 17.878], [2.781, 1.115, 16.854], [6.989, 9.131, 24.142], [9.534, 0.428, 20.809], [3.207, 2.135, 22.756], [5.735, 9.129, 22.558], [9.57, 3.884, 23.034], [0.441, 0.384, 24.509], [7.11, 6.473, 19.861], [8.457, 9.133, 22.748], [4.581, 3.764, 20.863], [9.733, 3.774, 20.919], [4.319, 7.387, 23.046], [8.498, 5.043, 17.981], [8.136, 7.382, 24.565], [2.882, 3.884, 24.568], [4.606, 7.372, 20.971], [5.694, 3.887, 24.517], [1.902, 3.609, 20.148], [8.134, 3.884, 24.56], [1.732, 9.133, 24.141], [3.247, 5.605, 19.489], [0.44, 7.384, 24.509], [1.887, 8.062, 20.124], [7.501, 10.177, 17.29], [5.321, 5.687, 20.285], [9.765, 9.386, 18.626], [0.617, 2.148, 20.435], [0.483, 5.628, 22.552], [10.485, 1.879, 18.555], [1.733, 5.632, 24.14], [6.988, 5.634, 24.141], [9.64, 7.369, 20.906], [7.114, 0.825, 19.659], [4.651, 0.9, 16.286], [9.57, 0.385, 23.036], [3.205, 9.137, 22.756], [2.881, 0.385, 24.571], [3.206, 5.636, 22.754], [0.48, 2.132, 22.554], [8.136, 0.383, 24.563], [4.321, 0.385, 23.047], [1.547, 0.258, 20.527], [8.845, 5.383, 19.93], [0.181, 9.129, 20.367], [8.852, 0.68, 18.598], [4.321, 3.887, 23.044], [7.993, 2.206, 17.435], [3.519, 3.584, 18.864], [6.59, 4.115, 15.82], [0.482, 9.13, 22.554], [8.453, 2.134, 22.747], [1.734, 2.134, 24.14], [2.879, 7.384, 24.569], [1.598, 6.018, 20.424], [7.398, 1.248, 14.96], [6.603, 7.521, 16.956], [10.001, 1.359, 15.024], [5.061, 2.964, 13.482], [5.197, 4.964, 18.272], [4.014, 0.12, 13.294], [7.669, 5.029, 13.54], [4.235, 4.672, 15.089], [7.805, 8.036, 12.836], [0.343, 8.947, 15.912], [5.433, 2.48, 18.578], [6.897, 8.856, 20.462], [10.38, 3.746, 16.658], [2.685, 3.281, 17.021], [2.011, 0.82, 14.956]]}, "structure_after_r2SCAN": {"cell_angstrom": [10.5, 10.5, 30.0], "elements": "O O Si O O O O O O O Si O O O Si Si O O Si Si O O Si Si O O Si O Si Si O Si Si Si Si Si O Si Si O Si O Si O O O O O Si O O O O O O Si O O O O O O O Si O O Si O O O O O O Hf Hf Hf O O O Hf O O O O O Hf O O O Hf Hf Hf O O O Hf O O O O O Hf O O O O O O O Hf O O O O Hf O Hf O O Hf Hf O O O Hf O O O O O Hf O Hf Hf Hf Hf O Hf O O O Hf O Hf Ba Rb O O O Ba Ba Ba O Rb O Ba Ba O O", "tags": "101000101101001011110110100000111000111111111010111100001000001000010111221122212111221111121222212112122121221211111212211122222221111211122221111111111111111", "positions_angstrom": [[8.365, 8.7, 10.296], [10.096, 2.97, 6.353], [1.057, 9.764, 11.703], [10.276, 7.886, 8.476], [8.275, 9.634, 7.833], [0.673, 5.413, 7.595], [8.152, 4.719, 10.717], [6.567, 9.819, 5.688], [1.204, 6.346, 10.054], [0.846, 0.588, 12.698], [7.968, 6.648, 6.702], [6.059, 9.376, 14.428], [10.433, 0.871, 7.898], [6.603, 4.826, 8.694], [6.237, 8.133, 13.449], [10.237, 1.318, 6.343], [1.812, 5.09, 12.373], [7.979, 2.583, 12.787], [7.762, 1.523, 11.632], [2.33, 5.558, 10.913], [8.426, 7.992, 5.846], [3.645, 2.222, 11.325], [5.18, 2.617, 11.802], [3.906, 7.888, 8.252], [3.646, 6.397, 11.307], [9.047, 0.356, 5.719], [1.273, 0.52, 8.729], [5.052, 3.951, 6.873], [8.095, 9.594, 6.22], [8.754, 8.41, 8.785], [5.661, 4.032, 11.128], [4.814, 7.447, 10.964], [3.086, 2.728, 9.889], [2.573, 0.771, 6.189], [4.541, 2.48, 7.323], [5.128, 10.182, 6.353], [2.406, 9.082, 12.103], [0.793, 1.406, 14.115], [8.661, 9.014, 11.849], [5.824, 6.711, 14.062], [6.616, 5.044, 10.275], [5.266, 8.458, 12.134], [0.564, 4.142, 12.858], [2.752, 4.298, 9.98], [10.154, 4.879, 13.93], [2.347, 10.496, 7.624], [6.148, 1.396, 11.306], [4.578, 6.407, 8.103], [9.226, 3.519, 10.319], [10.401, 3.679, 11.423], [6.157, 6.533, 10.687], [8.569, 2.034, 10.323], [7.896, 7.128, 8.271], [5.435, 1.147, 7.035], [3.135, 2.264, 6.527], [9.962, 4.317, 7.315], [8.202, 0.04, 12.139], [4.354, 2.448, 8.93], [2.32, 7.533, 8.013], [6.473, 6.124, 6.345], [8.878, 5.3, 6.592], [1.109, 0.936, 5.508], [4.309, 8.37, 9.735], [0.96, 6.769, 8.489], [9.624, 3.639, 8.762], [4.681, 8.892, 7.238], [5.628, 5.337, 7.496], [1.808, 1.934, 9.355], [3.78, 10.468, 5.429], [10.239, 8.835, 12.08], [1.311, 2.915, 13.651], [0.961, 10.137, 10.066], [5.764, 5.898, 22.255], [7.018, 2.396, 23.836], [6.716, 3.904, 17.44], [5.979, 2.41, 20.247], [8.487, 5.9, 22.442], [5.764, 2.396, 22.254], [5.726, 0.647, 24.211], [3.527, 9.444, 19.77], [5.725, 7.653, 24.211], [4.594, 0.629, 20.623], [2.647, 1.978, 18.87], [7.205, 3.892, 19.686], [0.472, 4.148, 24.203], [9.603, 7.648, 22.729], [2.697, 9.968, 17.92], [0.087, 5.866, 18.622], [5.187, 9.432, 18.526], [5.974, 0.51, 17.724], [2.833, 1.228, 16.986], [7.02, 9.395, 23.836], [9.743, 0.668, 20.523], [3.239, 2.399, 22.45], [5.767, 9.393, 22.253], [9.601, 4.148, 22.728], [0.472, 0.648, 24.204], [6.957, 6.591, 19.531], [8.488, 9.397, 22.442], [4.591, 4.043, 20.586], [9.767, 4.284, 20.656], [4.351, 7.651, 22.741], [8.305, 5.102, 17.537], [8.168, 7.646, 24.259], [2.913, 4.148, 24.263], [4.5, 7.846, 20.554], [5.725, 4.15, 24.211], [1.817, 3.971, 20.094], [8.166, 4.148, 24.255], [1.763, 9.397, 23.836], [3.101, 5.86, 19.254], [0.471, 7.648, 24.204], [1.902, 8.029, 19.983], [7.624, 10.128, 17.204], [5.112, 6.001, 19.976], [9.967, 9.622, 18.373], [1.048, 2.068, 20.086], [0.514, 5.892, 22.247], [10.491, 2.112, 18.36], [1.765, 5.896, 23.835], [7.02, 5.898, 23.836], [9.631, 7.563, 20.594], [7.155, 0.944, 19.521], [4.628, 0.904, 16.243], [9.602, 0.649, 22.73], [3.236, 9.401, 22.45], [2.912, 0.649, 24.266], [3.237, 5.9, 22.449], [0.511, 2.396, 22.248], [8.168, 0.647, 24.258], [4.352, 0.649, 22.742], [1.836, 0.173, 20.337], [8.693, 5.479, 19.502], [0.322, 9.268, 20.113], [8.936, 0.867, 18.436], [4.353, 4.151, 22.739], [7.748, 2.157, 17.253], [3.396, 3.878, 18.662], [6.367, 4.029, 15.551], [0.513, 9.393, 22.248], [8.484, 2.397, 22.442], [1.765, 2.398, 23.835], [2.911, 7.648, 24.264], [1.265, 5.966, 20.157], [7.399, 1.158, 14.812], [6.497, 7.53, 16.726], [9.965, 1.449, 14.977], [5.074, 2.676, 13.376], [5.108, 5.093, 18.065], [3.945, 0.079, 13.387], [7.681, 5.01, 13.514], [4.054, 4.561, 14.695], [7.81, 8.043, 12.844], [0.646, 8.774, 16.122], [5.18, 2.465, 18.348], [7.183, 8.943, 20.218], [10.428, 3.923, 16.501], [2.728, 3.442, 16.778], [1.962, 0.846, 15.154]]}, "run_times": ["melt and quench of 2 cells with the learned potential PET-MAD, 64 runs (159 atoms): 1,761 to 6,635 s each on 4 vCPUs (AMD EPYC, Intel Xeon).", "r²SCAN relaxation, 123 runs (159 atoms): 126 to 4,817 s each on 16 vCPUs (AMD EPYC, Intel Xeon).", "HSE06 single point, 4 runs (159 atoms): 655 to 1,001 s each on 16 vCPUs (Intel Xeon)."]}